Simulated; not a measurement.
{"formula": "Na6PbO5", "space_group": "I4mm", "property": "spontaneous polarisation and its reversal", "method": {"name": "r²SCAN, by the Berry phase along a path from a relaxed non-polar structure, at 0 K", "program": "The DFT code, with our own scripts for that structure, the path, the branch and the barrier", "known_error": "In our tests on 22 ferroelectric phases, the polarisation at 0 K was typically 28% from the one measured at finite temperature and usually too high, by half or more in all five with barriers under 5 meV per atom. At worst it was 6.6 times the measured one in SrBi₂Ta₂O₉ and 3.5 times in Sn₂P₂S₆, or 1.9 and 2.3 times other published values, which we took up only after seeing those misses. No measurement tests the barrier or the field."}, "notes": ["The polarisation is the change from the reference, a non-polar structure halfway to the reversed crystal, on the one branch that the Berry phase follows over 7 points of a path from there to the crystal, which are interpolated and not relaxed. It is the charge that this route carries, and one that moves other atoms, or turns whole molecules, can give another size or the opposite sign.", "The reference was relaxed with its symmetry held, and is given with its own axes, origin and order of sites.", "The shifts of the crystal's sites run from the reference to the crystal, and are measured from the mean of the O atoms.", "The reference is the top of the path. Another route could be easier.", "The ideal field comes from the path's steepest slope of the energy against the polarisation, with the whole crystal turning over at once. Real crystals switch at far lower fields, by moving the walls between domains, if they don't break down first.", "Of three far references that were found, DFT was given only the one that a learned potential, PET-OMat, chose after relaxing each itself. No value here is the potential's.", "References were sought only in the crystal's primitive cell. An antipolar order that needs a larger cell wasn't tried, and could lie far lower, even below the crystal.", "Where a cation has a lone pair, as Pb, Bi and Sn can, r²SCAN can greatly overstate the polar distortion, as it did in PbTiO₃ and Sn₂P₂S₆.", "The values leave out spin–orbit coupling.", "The remaining notes are on the crystal's structure and ground state.", "The gap in r²SCAN is typically 20 to 30% too narrow, by our tests."], "caution": "Some of these results are doubtful; see the notes after them.", "structure": {"cell": {"a": 7.71, "c": 5.522}, "sites": [["Na", "4b", 0, 0.5, 0], ["Na", "8c", 0.1986, 0.1986, 0.098], ["Pb", "2a", 0, 0, 0.6578], ["O", "2a", 0, 0, 0.2748], ["O", "8d", 0.2725, 0, 0.7603]], "relaxed_in": "r²SCAN", "starting_structure": "a calculated one from the Materials Project"}, "values": {"spontaneous_polarisation_μC_per_cm2": 61.2, "switching_barrier_upper_bound_meV_per_atom": 70.0, "polar_well_depth_upper_bound_meV_per_atom": 70.0, "ideal_switching_field_upper_bound_MV_per_cm": 21.8, "its_components_along_the_axes_μC_per_cm2": {"c": -61.2}, "quanta_between_branches_μC_per_cm2": {"c": 53.9}, "shifts_along_the_polarisation_Å": {"Na1": 0.07, "Na2": 0.91, "Pb": 0.58, "O1": -0.06, "O2": 0.02}, "reference_band_gap_eV": 1.69, "reference_energy_above_the_crystal_meV_per_atom": 70.0, "reference_structure": {"space_group": "I4/mmm", "cell": {"a": 7.985, "c": 4.966}, "sites": [["Na", "4d", 0, 0.5, 0.25], ["Na", "8h", 0.3015, 0.3015, 0], ["Pb", "2a", 0, 0, 0], ["O", "2b", 0, 0, 0.5], ["O", "8i", 0.27, 0, 0]]}}, "ground_state": {"method": "r²SCAN", "program": "dft", "energy_above_hull_meV_per_atom": 0, "magnetic_order": "none"}, "notes_on_the_results": {"notes": ["The path has a gap at every point that was calculated.", "Another reference, in space group I4/mmm, lies 135 meV per atom above the crystal. Its unrelaxed path's barrier is 135 meV per atom. By that route the polarisation would be 7.3 μC/cm² along −c, since other atoms end in other places, and so more or less charge is carried across the crystal.", "The search went on to far references, which take a large shear, or a shift of over 1.2 Å for some atom or 0.56 Å as a root mean square. Their paths' values are printed only for comparison, since a real crystal may well not switch by so long a route.", "A far one, in space group P-1, lies 175 meV per atom above the crystal. Its unrelaxed path's barrier is 337 meV per atom, and it carries 33.2 μC/cm²."]}, "run_times": {"this_property": ["r²SCAN relaxation, 4 runs (12 atoms): from 7 s (81 k-points, 2 steps) to 11 s (4×4×4 k-mesh, 9 steps) on 4 vCPUs (AMD EPYC), summing to 35 s.", "r²SCAN relaxation, 3 runs (12 atoms): from 3 s (48 k-points, 2 steps) to 9 s (4×4×4 k-mesh, 14 steps) on 16 vCPUs, summing to 19 s.", "r²SCAN single point (12 atoms, 256 k-points): 8 s on 4 vCPUs (AMD EPYC).", "r²SCAN single point (12 atoms, 210 k-points): 10 s on 16 vCPUs (Intel Xeon).", "r²SCAN single point with band energies, 6 runs (12 atoms): from 6 s (81 k-points, bands at 23 k-points) to 22 s (160 k-points, bands at 25 k-points) on 4 vCPUs, summing to 64 s.", "r²SCAN single point with band energies (12 atoms, 48 k-points, bands at 197 k-points): 7 s on 16 vCPUs (Intel Xeon).", "r²SCAN single point with Berry-phase polarisation, 14 runs (12 atoms): from 10 s (7×7×7 k-mesh) to 46 s (8×8×8 k-mesh) on 4 vCPUs, summing to 4.8 min.", "r²SCAN single point with Berry-phase polarisation, 9 runs (12 atoms, 8×8×8 k-mesh): 14 to 37 s each on 16 vCPUs, summing to 3.5 min.", "The learned potential PET-OMat, screening of polarisation-switching paths (12 atoms, 3 paths): 24 s on 4 vCPUs (AMD EPYC).", "Together these used 93 vCPU-minutes."]}}